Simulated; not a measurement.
{"formula": "Ca2MgO3", "space_group": "P-3m1", "property": "point defect", "of": {"defect": "Li on Mg's site"}, "method": {"name": "HSE06 supercell at one k-point, with the atoms held where r²SCAN left them after a search in PBEsol, and corrected for its size", "program": "VASP 6.6.1, with our DFT code for the band gap and the permittivities, and pydefect 0.10.1 for the correction", "known_error": "Only two deep acceptors' levels were checked, which were 0.06 and 0.13 eV deeper than measured; it binds localised holes less deeply than our study in r²SCAN, by up to 2 eV in the widest gaps."}, "notes": ["Charges from +3 to −1 were calculated, in a supercell of 54 atoms whose images lie 9.8 Å apart. There, at one mean-value k-point, away from Γ, VASP relaxed 16 defect structures with PBEsol, and then, with r²SCAN, the best at each charge that the defect held. A relaxation stops, often at its first step in the second functional, once it is predicted to gain under 4 meV more in the first or 8 meV in the second, and that gain is counted. One that runs out of steps may have up to 50 meV left. The size correction (after Kumagai and Oba) uses a static permittivity of 13.2 to 13.9 by axis.", "Only the nearest neighbours are listed, so longer bonds may be left out.", "The remaining notes are on the crystal's structure and ground state.", "The gap in r²SCAN is typically 20 to 30% too narrow, by our tests."], "caution": "Some of these results are doubtful; see the notes after them.", "values": {"host_band_gap_eV": 5.73, "stable_charges": [0, -1], "further_charges_may_be_stable": true, "transition_levels": [{"charges": "0/-1", "above_valence_band_eV": null, "below_conduction_band_eV": null}]}, "structure": {"cell": {"a": 3.257, "c": 7.999}, "sites": [["Ca", "2d", "1/3", "2/3", 0.323], ["Mg", "1a", 0, 0, 0], ["O", "1b", 0, 0, 0.5], ["O", "2d", "1/3", "2/3", 0.8536]], "relaxed_in": "r²SCAN", "starting_structure": "a calculated one from the Open Quantum Materials Database"}, "ground_state": {"method": "r²SCAN", "program": "our DFT code", "energy_above_hull_meV_per_atom": 80, "magnetic_order": "none"}, "notes_on_the_results": {"notes": ["VASP then ran HSE06 on two of the defect's structures and on the perfect cell, with the atoms held. Those are the states that were stable in r²SCAN or might become so, and the hybrid hasn't tested any other charge. The valence-band top is the perfect cell's highest level, moved by r²SCAN's step from its k-point to the true top, and the gap of 5.7 eV is HSE06's by our DFT code.", "As the Fermi level rises through the gap, the defect's charge goes from 0 to −1. (0/−1) isn't settled: at a charge of 0, the study in r²SCAN, with self-interaction taken out, traps its hole, and the hybrid binds it less than that study does, and by under 0.6 eV if at all, on a structure from that study. It isn't known whether the defect can turn positive.", "Counting from the valence-band top, the study from r²SCAN's energies, in the same gap, has (0/−1) at 1.05 eV. That study's energy at a charge of 0 isn't plain r²SCAN's, whose self-interaction tends to spread a carrier. The trapped hole's energy is taken from its orbital, as calculated in the same structure without that carrier.", "At a charge of −1, it has 6 O at 2.27 to 2.33 Å, where Mg had 6 O at 2.22 Å.", "With self-interaction taken out, the study in r²SCAN traps a hole 1.05 eV from the valence-band top, at a charge of 0. Methods can differ by half an eV or more on such a carrier, even on one structure.", "These further numbers aren't settled. A state at a charge of 0 isn't counted, since a carrier is bound less than in r²SCAN with its self-interaction taken out. If it is counted, then by HSE06's own states, at 0 and −1, (0/−1) lies 0.49 eV above the valence-band top.", "No starting structure put a second hole into the first one's distortion, so a state with two may lie lower than any here, which would deepen its level or add one.", "HSE06 often makes so wide a gap too narrow, by a few tenths of an eV or, in the widest, by over 2 eV, so levels may lie further from one edge or both than is given, and one just inside the true gap may be missed."]}, "run_times": {"this_property": ["Our DFT code, r²SCAN single point (6 atoms, 144 k-points): 2 s on 4 vCPUs (Intel Xeon 6975P-C).", "Our DFT code, HSE06 single point with band energies (6 atoms, 72 k-points, bands at 1 k-point): 7 s on 16 vCPUs (AMD EPYC).", "Our DFT code, r²SCAN single point with band energies (6 atoms, 243 k-points, bands at 4 k-points): 4 s on 4 vCPUs (Intel Xeon 6975P-C).", "Our DFT code, r²SCAN DFPT Γ-point phonons, permittivity and Born charges with their ground state (6 atoms, 144 k-points, further k-points of its own for the field's response): 19 s on 4 vCPUs (AMD EPYC).", "pydefect, finite-size charge corrections, 24 runs: 2 to 4 s each on 4 vCPUs, summing to 62 s.", "Its runs, timed or not, include those on the perfect crystal, and the semilocal search for the defect's structures."]}}